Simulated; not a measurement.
{"formula": "BiSb2Te3", "space_group": "P-3m1", "property": "band gap", "method": {"name": "HSE06, without phonons or spin–orbit coupling, but for the values that name the coupling", "program": "dft", "known_error": "In our tests HSE06 closed several narrow gaps, of up to 0.3 eV, and an optical one of 0.75 eV. A zero can also be false where the real crystal has a lower symmetry."}, "notes": ["The calculation keeps the crystal's symmetry, so it could miss a gap that needs orbitals or charges to order, or atoms to pair."], "caution": "The crystal's structure or ground state is in some doubt; see the notes after the results.", "structure": {"cell": {"a": 4.339, "c": 24.488}, "sites": [["Bi", "2d", "1/3", "2/3", 0.2088], ["Sb", "2c", 0, 0, 0.3725], ["Sb", "2d", "1/3", "2/3", 0.9691], ["Te", "2c", 0, 0, 0.1371], ["Te", "2d", "1/3", "2/3", 0.4403], ["Te", "2d", "1/3", "2/3", 0.7073]], "relaxed_in": "r²SCAN+rVV10", "starting_structure": "a calculated one from the Open Quantum Materials Database"}, "values": {"band_gap_eV": 0.0, "band_gap_with_spin_orbit_eV": 0.0}, "ground_state": {"method": "r²SCAN+rVV10", "program": "dft", "energy_above_hull_meV_per_atom": 8, "band_gap_eV": 0.0, "band_gap_with_spin_orbit_eV": 0.0, "magnetic_order": "none"}, "notes_on_the_results": {"notes": ["The bands touch, cross or nearly do, so any gap is under 0.05 eV.", "The band edges aren't followed once the gap has closed, so how far the bands overlap or have crossed is unknown.", "When HSE06 is made self-consistent with spin–orbit coupling, any gap is still under 0.05 eV.", "The remaining notes are on the crystal's structure and ground state.", "The ground state's bands, in r²SCAN+rVV10, touch or overlap only slightly, and that functional can close a real gap.", "Spin–orbit coupling takes the ground state's density of states at the Fermi level from 0.02 to 0.04 per eV per atom."]}, "run_times": {"this_property": ["HSE06 single point with band energies (12 atoms, 36 k-points, bands at 9 k-points): 54 s on 16 vCPUs (AMD EPYC).", "HSE06+SOC single point with band energies (12 atoms, 36 k-points, bands at 3 k-points): 7.3 min on 32 vCPUs (AMD EPYC).", "Together these used 4.2 vCPU-hours."]}}